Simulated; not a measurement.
{"formula": "Cs6Au3ICl2", "space_group": "C2/m", "property": "orbital make-up of the electronic states", "method": {"name": "r²SCAN+rVV10, with Löwdin's projections of the states", "program": "our DFT code", "known_error": "In our tests on 61 crystals, our DFT code and VASP agreed within 0.05 eV on a centre and 1 point on a share nine times in ten, but another choice of orbitals often changes a share by 10 to 60% of itself, and typically moves a centre by 0.1 eV, or by 0.3 for an early metal's d and 0.7 for a metal's p."}, "notes": ["Our DFT code projects the states on free atoms' orbitals, made orthogonal by Löwdin's method, and our own script averages over energy, so counts and shares are approximate.", "A shell's centre is the mean energy of the middle 80% of its filled states, over all its element's atoms, and its marks are the means around their 10% and 90% points. Its count includes its share of the bonds, so a formally empty shell has one too.", "Energies are from the valence-band top, and states are counted down to −12 eV, or −17 for Cs 5p, I 5p and Cl 3p. A shell may have gaps between its marks, so its centre is a mean and needn't be a level. Weight in a distant band can pull a mark far out, and the centre too.", "The shares of the highest filled and the lowest empty state are means over any states that are degenerate with them. Those within 0.3 eV can differ, since a flatter band nearby can outweigh that state.", "The empty d shell of Cs isn't projected on, so the other atoms' shares take in part of that weight.", "These states are calculated without spin–orbit coupling, which would split Au 5d, Cs 5p and I 5p.", "The remaining notes are on the crystal's structure and ground state.", "In our tests on compounds of Rh, Ir, Pd, Pt or Au with oxygen or a halogen, the gap in r²SCAN+rVV10 was typically 30 to 50% narrower than HSE06's, which may itself be too wide."], "caution": "Some of these results are doubtful; see the notes after them.", "values": {"filled_shells": {"Cs 5p": {"electrons_per_atom": 6.0, "centre_eV": -7.39, "lower_mark_eV": -7.6, "upper_mark_eV": -7.2}, "Au 5d": {"electrons_per_atom": 10.0, "centre_eV": -1.11, "lower_mark_eV": -1.3, "upper_mark_eV": -1.0}, "I 5p": {"electrons_per_atom": 5.7, "centre_eV": -1.01, "lower_mark_eV": -1.3, "upper_mark_eV": -0.7}, "Cl 3p": {"electrons_per_atom": 5.8, "centre_eV": -1.76, "lower_mark_eV": -1.9, "upper_mark_eV": -1.7}}, "shares_within_0.3_eV_of_the_valence_band_top_percent": {"I 5p": 5, "Cl 3p": 1, "Au 5d": 1, "the rest": 93}, "shares_within_0.3_eV_of_the_conduction_band_bottom_percent": {"Cl 3p": 1, "the rest": 98}, "shares_of_the_highest_filled_state_percent": {"I 5p": 3, "Cl 3p": 1, "the rest": 96}, "shares_of_the_lowest_empty_state_percent": {"the rest": 100}}, "structure": {"cell": {"a": 22.117, "b": 5.05, "c": 10.178, "beta": 103.91}, "sites": [["Cs", "4i", 0.1687, 0, 0.0763], ["Cs", "4i", 0.1738, 0, 0.5964], ["Cs", "4i", 0.4928, 0, 0.231], ["Au", "2a", 0, 0, 0], ["Au", "4i", 0.3389, 0, 0.6706], ["I", "2c", 0, 0, 0.5], ["Cl", "4i", 0.3301, 0, 0.163]], "relaxed_in": "r²SCAN+rVV10", "starting_structure": "a calculated one from the Alexandria database"}, "ground_state": {"method": "r²SCAN+rVV10", "program": "our DFT code", "energy_above_hull_meV_per_atom": 87, "magnetic_order": "none"}, "notes_on_the_results": {"notes": ["The highest energy at which Cs 5p holds most of the states is −7.13 eV, and the next band begins 5.15 eV above that.", "The rest of the states lies in shells that aren't named, such as most elements' outer s, or in no orbital, as between the atoms. At the valence-band top and conduction-band bottom it is so large that the named shells are a poor description. Most metals' empty p shells aren't projected on, so their neighbours' counts and shares take in part of that weight."]}, "run_times": {"this_property": ["Our DFT code, r²SCAN+rVV10 single point with density of states (12 atoms, 75 k-points, 726-point k-mesh for the density of states): 39 s on 16 vCPUs (AMD EPYC)."]}}